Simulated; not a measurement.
{"formula": "Cs2Pd(SeO3)2", "space_group": "C2/m", "property": "refractive index and optical absorption", "method": {"name": "r²SCAN by independent particles, moved to HSE06's gap, without excitons, local fields, phonons or spin–orbit coupling", "program": "dft", "known_error": "In our tests on 54 crystals with direct gaps over 1.2 eV, it missed the refractive index measured below the gap by 3% on average, while Abbe numbers were about a quarter too high, and absorption near the edge was often only half the measured."}, "notes": ["If this gap lies between the filled and the empty d levels of Pd, excitations within that shell can absorb light far below it.", "The onsets share the error of HSE06's gap. We have no test on such crystals, and in our tests on nine compounds of Pd, Pt or Ir without moments, none an oxide, fluoride or chloride, HSE06 missed the measured gap by 0.3 eV on average, either way.", "Coordinates of k are in the reciprocal axes of the conventional cell.", "The remaining notes are on the crystal's structure and ground state.", "In our tests on compounds of Rh, Ir, Pd, Pt or Au with oxygen or a halogen, the gap in r²SCAN was typically 30 to 50% narrower than HSE06's, which may itself be too wide."], "values": {"refractive_index_at_long_wavelengths": 1.8, "electronic_permittivity": 3.25, "refractive_index_at_589_nm": 1.85, "refractive_index_at_589_nm_by_polarisation": {"at 51° from a": 1.77, "at 20° from c": 1.79, "along b": 1.99}, "birefringence_at_long_wavelengths": 0.18, "birefringence_at_589_nm": 0.226, "abbe_number": 20, "onset_of_direct_absorption_at_1_per_μm_eV": 3.67, "onset_above_band_gap_eV": 0.28, "onset_of_direct_absorption_at_10_per_μm_eV": 3.96, "direct_absorption_at_589_nm_per_μm": 0, "efficiency_of_an_ideal_solar_cell_0.5_μm_thick_by_direct_absorption_percent": 0.9}, "structure": {"cell": {"a": 13.66, "b": 5.375, "c": 7.608, "beta": 121.32}, "sites": [["Cs", "4i", 0.1994, 0, 0.7244], ["Pd", "2a", 0, 0, 0], ["Se", "4i", 0.471, 0, 0.7006], ["O", "4i", 0.3872, 0, 0.1527], ["O", "8j", 0.0804, 0.2487, 0.231]], "relaxed_in": "r²SCAN", "starting_structure": "a calculated one from the Alexandria database"}, "ground_state": {"method": "r²SCAN", "program": "dft", "energy_above_hull_meV_per_atom": 52, "magnetic_order": "none"}, "notes_on_the_results": {"notes": ["Every transition is moved up by 1.49 eV, which makes the least direct gap 3.39 eV, as in HSE06. That is also its band gap.", "The transition across r²SCAN's least direct gap, at a point near k = (1, 0.45, −0.5), is forbidden or nearly so: its Kane energy 2|p|²/m is under 0.01 eV. The first transition at that point whose mean Kane energy is 1 eV or more lies 1.11 eV higher.", "Some polarisation reaches 1 per μm at 3.49 eV, and at 5.30 eV all of them do, a spread of 1.81 eV. The first polarisation lies at 10° from c and the last nearly perpendicular to the bc plane, 73° apart.", "Up to 10 eV, the mean ε₂, smoothed by 0.1 eV, has 6 peaks, of which the lowest in energy and the most prominent are 1.7 at 4.1 eV, 2.7 at 4.8 eV, 1.8 at 5.6 eV and 2.7 at 7.6 eV."]}, "run_times": {"this_property": ["HSE06 single point with band energies (11 atoms, 45 k-points, bands at 7 k-points): 10 s on 16 vCPUs (AMD EPYC).", "r²SCAN single point with independent-particle optics (11 atoms, 72 k-points, 36-point k-mesh for the optics, 103 bands, k·p interpolation between the k-points): 49 s on 4 vCPUs (Intel Xeon).", "r²SCAN single point with independent-particle optics (11 atoms, 72 k-points, 1 k-point for the optics, 24 empty bands): 20 s on 4 vCPUs (Intel Xeon).", "Together these used 7.3 vCPU-minutes."]}}